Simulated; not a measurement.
{"formula": "AgNi(CO3)2", "space_group": "C2/c", "property": "effective masses", "method": {"name": "r²SCAN+U without spin–orbit coupling or phonons, as the bare bands' conductivity masses, averaged over each edge's carriers at 300 K", "program": "The DFT code and BoltzTraP2 26.3.1"}, "notes": ["A carrier's mass is the harmonic mean over directions.", "The distance to the next band is the least at one k-point, among the states within 0.1 eV of the edge.", "The moments are held in their order, which a real crystal may have lost at 300 K. Another order, even of nearly the same energy, can halve or double a heavy mass.", "Values are capped at 50 mₑ. A heavier mass is only rough, and the interpolation's noise can make it far too light.", "These masses can depend strongly on the U, and with the same U two codes differed by a quarter in one of our tests. Real carriers in such a crystal may hop as small polarons, which are left out.", "The remaining notes are on the crystal's structure and ground state.", "r²SCAN+U can choose the wrong magnetic order, or give one to a crystal that really has none."], "caution": "Some of these results are doubtful; see the notes after them.", "values": {"electron_mass_mₑ": 8.6, "electron_masses_by_direction_mₑ": {"at 10° from [101]": 4.7, "at 6° from [10−1]": 7.9, "along b": "over 50"}, "electron_density_of_states_mass_mₑ": 11, "effective_density_of_conduction_states_at_300_K_per_cm3": 9.6e+20, "distance_to_the_next_conduction_band_of_its_spin_eV": 0.0, "hole_mass_mₑ": 4.1, "hole_masses_by_direction_mₑ": {"at 6° from c": 2.0, "at 6° from the normal to the bc plane": 7.5, "along b": 9.7}, "hole_density_of_states_mass_mₑ": 3.9, "effective_density_of_valence_states_at_300_K_per_cm3": 1.9e+20, "distance_to_the_next_valence_band_of_its_spin_eV": 0.0}, "structure": {"cell": {"a": 7.752, "b": 9.583, "c": 5.886, "beta": 105.93}, "sites": [["Ag", "4e", 0, 0.1214, 0.25], ["Ni", "4e", 0, 0.5891, 0.25], ["C", "8f", 0.2448, 0.1501, 0.7518], ["O", "8f", 0.1181, 0.4148, 0.1156], ["O", "8f", 0.1285, 0.0758, 0.6067], ["O", "8f", 0.2259, 0.2824, 0.7582]], "relaxed_in": "r²SCAN+U (U = 2.4 eV on Ni)", "starting_structure": "a calculated one from the Alexandria database"}, "ground_state": {"method": "r²SCAN+U", "program": "dft", "energy_above_hull_meV_per_atom": 82, "magnetic_order": "antiferromagnetic"}, "notes_on_the_results": {"notes": ["Electrons: 4.66 mₑ at 10° from [101], 7.92 at 6° from [10−1] and 160 along b, with a harmonic mean of 8.64. Their density-of-states mass, with all bands and valleys, is 11.3 mₑ. At the edge's own wavevector, the next band of its spin lies 0.02 eV higher. Among the states within 0.1 eV of the edge, that vertical distance falls to zero.", "The gap of these bands, 0.49 eV, is well under HSE06's, 1.76, but HSE06 can overstate the gaps of such compounds, so either may be the nearer.", "The real crystal may be a metal, without these band edges.", "The magnetic cell is twice as large as the crystal's primitive cell. That folds the bands, so the next band can be the same one, brought from another wavevector.", "The remaining notes are on the crystal's structure and ground state.", "The crystal has moments on Ag, which has no U, and in our tests on such compounds the gap in r²SCAN+U was typically a third of HSE06's."], "on_the_method": {"known_error": "We have no test on magnets or on bands as narrow as its electrons' and holes', whose masses depend strongly on the functional and the U, and whose real carriers often hop as small polarons."}}, "run_times": {"this_property": ["r²SCAN+U single point with band energies, 8 runs (40 atoms, 90 k-points, spin-polarised): from 32 s (bands at 1 k-point) to 2.3 min (bands at 272 k-points) on 16 vCPUs (AMD EPYC), summing to 11 min.", "BoltzTraP2, band interpolation and Boltzmann transport (40 atoms, 12 bands, 355 irreducible k-points): 6 s on 4 vCPUs (Intel Xeon).", "Together these used 2.8 vCPU-hours."]}}